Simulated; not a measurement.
{"material": "amorphous SiO₂/largely crystalline HfO₂ with an oxide layer of 50% Nb and 50% Sn", "family": "dipole layers between amorphous silica and largely crystalline hafnia", "design": {"dopant": "Sn", "codopant": "Nb", "share": 50}, "added_cations_1e14_per_cm2": {"Nb": 3.63, "Sn": 3.63}, "method": "Learned potentials made this structure. NEP89 quenched the two films, and PET-MAD relaxed them, and then, with every mass set to 25 u, melted the middle of the stack at 5000 K, held it at 3200 K for 4.5 ps, cooled it to 1400 K in 9 ps and then to 100 K, and relaxed it. r²SCAN at 500 eV (PAW, Γ point, dipole correction) then relaxed it for up to 12 steps, towards 0.12 eV/Å. Atoms tagged 0 stayed where the potentials put them, and those tagged 2 moved as one body. The undoped stacks' and crystalline oxides' values were calculated beforehand in the DFT code, with the same PAW files. A threshold shift is the vacuum step of a blank, which is the same stack with a layer of HfO₂, less this stack's.", "check_against_measurements": "This method missed its check: for six elements, differences between mean shifts were 0.32 V off, where 0.25 was allowed and predicting no change gives 0.44. That supports a large change's direction, and not its size. The other quantities are unchecked. No measured shift was compared for Nb. No measured shift was compared for Sn.", "limits": "There is no silicon channel, gate metal or fixed charge, and the layer was put at the interface by hand. The potentials have no explicit long-range electrostatics. PET-MAD's energies favour large dipoles more than r²SCAN's do, so it probably exaggerates differences between layers. The slab's free faces can set its gap. The melt's height is fixed by an assumed volume for each oxide, which the added thickness mostly repeats.", "note": "This is one small glass. Its step scatters from glass to glass by 0.6 to 1.2 V, depending on the layer, so only the mean of many is a prediction. A state's shares are as the DFT code divides it among the atoms, and another division would give other shares.", "zero_of_the_shifts": "The blank only adds HfO₂ to HfO₂, which should shift nothing, yet its vacuum step lies 0.26 ± 0.05 V from that of the stack with no layer, for an unknown cause. So the zero of these shifts is unsure by about that much, and those from the blank were mostly more negative than the measured ones. This layer's mean shift is negative from the blank and positive from the stack with no layer, so the calculation doesn't show which way it moves a threshold.", "threshold_shift_of_all_cells_V": {"mean": -0.095, "standard_error": 0.073, "cells": 119, "mean_from_the_stack_with_no_layer": 0.182}, "r2SCAN": {"vacuum_step_hafnia_less_silica_eV": -1.199, "slab_gap_eV": 1.952, "highest_filled_state_shares": {"O": 0.95, "Si": 0.0, "Hf": 0.04, "Sn": 0.01, "Nb": 0.0}, "lowest_empty_state_shares": {"O": 0.52, "Si": 0.0, "Hf": 0.02, "Sn": 0.44, "Nb": 0.02}, "threshold_shift_V": 0.108, "largest_force_left_eV_per_angstrom": 0.298, "dopants": {"Nb": {"effective_coordination_number": 4.28, "oxygen_bond_angstrom": 1.884, "share_of_its_oxygens_on_Si": 0.06, "share_of_its_oxygens_on_Hf": 0.72}, "Sn": {"effective_coordination_number": 4.64, "oxygen_bond_angstrom": 2.003, "share_of_its_oxygens_on_Si": 0.2, "share_of_its_oxygens_on_Hf": 0.4}}, "Si_O_Si_bridges": 46, "oxygens_on_one_Si": 4, "O_O_bonds": 0}, "structure_from_the_learned_potentials": {"cell_angstrom": [10.5, 10.5, 30.0], "elements": "O O O Si O O Si Si O O O O O O Si O O Si Si O O O Si O O Si Si Si Si O O O Si Si O O O O O O O O O Si O Si O O O O O O Si Si Si O Si O Si O Si O O Si O Si Si O O O O O O O Hf Hf O O O Hf O O O Hf O Hf Hf O O O O Hf O Hf O O Hf O Hf O Hf O O Hf O Hf O O O O O O Hf O O O O Hf Hf Hf O O O O O Hf O Hf O O O Hf Hf Hf O O Hf O Hf O O O O O O O O O Sn Sn O O O O Nb O O Nb O Nb Sn Nb O O O O O O O Sn", "tags": "01010100010011000111100111110000001010000111001100110011100000001111001121211112211112222111111121111222212212222111221122211112121121122122112111111111111111111111111111", "positions_angstrom": [[1.491, 1.993, 8.979], [2.293, 4.033, 10.376], [9.067, 2.102, 5.473], [6.597, 8.869, 10.665], [9.126, 8.83, 7.631], [2.884, 5.484, 12.353], [10.117, 4.784, 8.355], [3.852, 3.66, 6.642], [1.049, 8.034, 7.697], [5.129, 8.709, 10.11], [8.272, 7.332, 5.63], [5.706, 0.946, 8.2], [7.417, 1.994, 10.07], [0.399, 10.105, 9.159], [5.2, 6.271, 7.257], [8.322, 10.027, 5.435], [3.523, 3.583, 8.202], [0.796, 0.914, 9.993], [2.187, 4.091, 11.985], [0.602, 4.21, 12.356], [10.266, 8.828, 18.037], [2.605, 4.09, 5.73], [10.39, 8.672, 8.633], [6.635, 9.471, 12.257], [9.38, 6.181, 11.944], [8.567, 2.02, 11.233], [8.145, 9.934, 12.978], [9.792, 4.668, 11.529], [1.323, 4.971, 6.104], [8.034, 4.657, 5.827], [4.728, 7.453, 6.251], [4.507, 6.543, 8.704], [7.152, 0.854, 8.951], [3.943, 8.838, 6.547], [7.497, 5.179, 15.362], [4.949, 4.838, 6.552], [10.063, 4.716, 9.932], [9.481, 3.463, 7.651], [6.614, 1.457, 5.754], [8.233, 0.871, 7.732], [0.058, 4.29, 5.365], [7.346, 9.967, 9.758], [2.799, 2.689, 12.583], [3.917, 7.898, 9.396], [1.112, 4.947, 7.732], [1.286, 8.006, 6.085], [9.965, 1.619, 10.553], [3.8, 1.887, 10.327], [4.82, 10.1, 6.12], [6.773, 6.34, 7.518], [8.654, 3.539, 11.805], [1.788, 0.592, 11.246], [9.26, 3.594, 6.034], [5.319, 1.043, 6.61], [2.818, 2.848, 9.429], [2.789, 7.533, 10.52], [3.207, 1.281, 11.76], [9.29, 6.03, 7.715], [9.034, 8.709, 6.006], [0.013, 8.662, 5.357], [8.076, 6.075, 6.634], [2.578, 8.879, 5.696], [1.52, 6.485, 5.607], [8.101, 0.973, 6.109], [7.515, 7.549, 10.696], [3.013, 7.088, 12.143], [9.064, 7.595, 11.225], [10.044, 7.79, 9.946], [3.565, 8.89, 8.126], [4.25, 2.17, 6.214], [4.14, 0.239, 12.535], [8.3, 0.958, 12.424], [6.848, 5.492, 23.937], [2.271, 5.692, 18.634], [4.136, 5.729, 24.037], [1.045, 7.298, 18.889], [3.897, 5.396, 15.09], [1.977, 6.699, 20.896], [4.861, 3.591, 20.488], [4.253, 1.826, 24.076], [8.16, 0.377, 24.079], [7.698, 2.143, 18.922], [7.765, 5.16, 18.367], [0.947, 0.111, 18.205], [4.545, 7.514, 12.358], [6.918, 7.419, 23.25], [1.354, 3.685, 22.468], [5.215, 7.442, 24.47], [10.434, 3.609, 24.056], [0.594, 2.096, 18.645], [1.948, 10.061, 16.393], [9.378, 2.028, 20.043], [5.203, 2.164, 18.343], [9.0, 9.34, 16.336], [8.261, 1.605, 21.738], [1.7, 7.31, 16.528], [9.511, 9.199, 23.872], [6.092, 7.77, 14.531], [3.545, 5.47, 20.276], [7.21, 10.265, 20.414], [0.935, 4.07, 18.186], [7.977, 8.177, 24.643], [8.264, 6.302, 22.106], [9.127, 5.229, 23.631], [5.644, 2.076, 22.643], [6.339, 0.486, 18.726], [2.667, 2.235, 22.995], [4.847, 5.516, 22.222], [5.161, 9.209, 18.713], [2.282, 5.141, 23.474], [2.931, 0.118, 24.236], [8.436, 9.132, 22.162], [6.338, 3.997, 22.488], [2.991, 3.423, 18.235], [3.138, 9.385, 22.022], [10.039, 7.459, 20.33], [10.21, 6.889, 24.116], [4.126, 9.056, 23.706], [8.767, 9.086, 19.867], [3.663, 9.554, 20.115], [4.584, 3.776, 24.551], [5.444, 0.136, 24.197], [7.972, 3.416, 23.535], [7.347, 4.291, 20.77], [2.273, 0.75, 20.587], [8.923, 5.668, 20.234], [4.878, 0.68, 20.341], [9.338, 1.921, 23.413], [10.032, 0.608, 16.692], [0.159, 0.471, 24.024], [5.208, 5.6, 19.106], [3.542, 2.184, 19.738], [6.78, 0.236, 22.571], [6.242, 3.779, 18.895], [3.116, 0.673, 18.194], [2.83, 7.469, 23.932], [1.64, 0.339, 22.503], [5.507, 4.327, 16.904], [1.246, 6.946, 22.725], [5.751, 8.89, 22.303], [0.254, 1.99, 21.88], [10.448, 5.218, 22.036], [0.788, 8.915, 22.839], [2.302, 3.809, 20.698], [10.076, 0.118, 19.892], [3.75, 2.004, 15.543], [3.722, 9.441, 14.982], [0.045, 8.95, 14.939], [0.021, 2.376, 15.393], [3.621, 3.855, 16.35], [9.154, 8.887, 12.221], [7.487, 7.358, 19.793], [2.053, 9.016, 19.08], [5.629, 0.169, 16.681], [3.862, 0.4, 16.41], [9.951, 3.942, 19.837], [6.05, 7.171, 17.146], [8.686, 5.503, 16.762], [10.211, 5.856, 18.27], [5.816, 7.419, 18.938], [4.961, 9.037, 13.501], [1.763, 8.484, 15.188], [4.261, 7.509, 20.193], [7.843, 9.663, 18.022], [2.132, 7.823, 13.293], [1.589, 3.702, 16.204], [8.054, 9.906, 14.551], [9.721, 3.882, 16.688], [8.922, 7.28, 16.329], [5.699, 6.077, 15.518]]}, "structure_after_r2SCAN": {"cell_angstrom": [10.5, 10.5, 30.0], "elements": "O O O Si O O Si Si O O O O O O Si O O Si Si O O O Si O O Si Si Si Si O O O Si Si O O O O O O O O O Si O Si O O O O O O Si Si Si O Si O Si O Si O O Si O Si Si O O O O O O O Hf Hf O O O Hf O O O Hf O Hf Hf O O O O Hf O Hf O O Hf O Hf O Hf O O Hf O Hf O O O O O O Hf O O O O Hf Hf Hf O O O O O Hf O Hf O O O Hf Hf Hf O O Hf O Hf O O O O O O O O O Sn Sn O O O O Nb O O Nb O Nb Sn Nb O O O O O O O Sn", "tags": "01010100010011000111100111110000001010000111001100110011100000001111001121211112211112222111111121111222212212222111221122211112121121122122112111111111111111111111111111", "positions_angstrom": [[1.491, 1.993, 8.979], [2.241, 4.092, 10.356], [9.067, 2.102, 5.473], [6.589, 8.882, 10.586], [9.126, 8.83, 7.631], [2.636, 5.642, 12.332], [10.117, 4.784, 8.355], [3.852, 3.66, 6.642], [1.049, 8.034, 7.697], [5.1, 8.704, 10.115], [8.272, 7.332, 5.63], [5.706, 0.946, 8.2], [7.36, 2.001, 10.061], [0.396, 10.098, 9.205], [5.2, 6.271, 7.257], [8.322, 10.027, 5.435], [3.523, 3.583, 8.202], [0.763, 0.946, 9.99], [2.09, 4.184, 11.956], [0.508, 4.182, 12.354], [10.382, 9.31, 17.807], [2.605, 4.09, 5.73], [10.39, 8.672, 8.633], [6.59, 9.624, 12.1], [9.347, 6.219, 11.961], [8.543, 2.088, 11.174], [8.082, 10.017, 12.857], [9.731, 4.709, 11.515], [1.323, 4.971, 6.104], [8.034, 4.657, 5.827], [4.728, 7.453, 6.251], [4.507, 6.543, 8.704], [7.152, 0.854, 8.951], [3.943, 8.838, 6.547], [7.674, 5.533, 15.035], [4.949, 4.838, 6.552], [10.049, 4.757, 9.933], [9.481, 3.463, 7.651], [6.614, 1.457, 5.754], [8.233, 0.871, 7.732], [0.058, 4.29, 5.365], [7.374, 9.931, 9.669], [2.759, 2.815, 12.577], [3.899, 7.899, 9.376], [1.112, 4.947, 7.732], [1.286, 8.006, 6.085], [9.928, 1.701, 10.47], [3.773, 1.964, 10.34], [4.82, 10.1, 6.12], [6.773, 6.34, 7.518], [8.568, 3.604, 11.746], [1.729, 0.698, 11.288], [9.26, 3.594, 6.034], [5.319, 1.043, 6.61], [2.784, 2.894, 9.423], [2.724, 7.601, 10.468], [3.151, 1.406, 11.756], [9.29, 6.03, 7.715], [9.034, 8.709, 6.006], [0.013, 8.662, 5.357], [8.076, 6.075, 6.634], [2.578, 8.879, 5.696], [1.52, 6.485, 5.607], [8.101, 0.973, 6.109], [7.468, 7.543, 10.687], [2.873, 7.225, 12.098], [9.019, 7.613, 11.205], [10.012, 7.79, 9.942], [3.565, 8.89, 8.126], [4.25, 2.17, 6.214], [4.09, 0.373, 12.542], [8.339, 1.032, 12.371], [6.844, 5.981, 23.547], [2.45, 6.201, 18.244], [4.132, 6.218, 23.647], [1.134, 7.737, 18.592], [4.01, 5.725, 14.779], [2.073, 7.141, 20.535], [4.882, 4.074, 20.157], [4.249, 2.315, 23.686], [8.156, 0.866, 23.689], [7.77, 2.593, 18.494], [7.888, 5.56, 17.982], [1.148, 0.446, 18.097], [4.401, 7.592, 12.389], [6.914, 7.908, 22.86], [1.35, 4.174, 22.078], [5.21, 7.931, 24.08], [10.43, 4.098, 23.666], [0.747, 2.508, 17.986], [1.834, 10.866, 16.0], [9.328, 2.454, 19.725], [5.284, 2.6, 18.037], [8.989, 9.651, 16.045], [8.228, 2.122, 21.359], [1.652, 7.938, 16.298], [9.506, 9.688, 23.482], [6.246, 7.976, 14.181], [3.688, 5.959, 19.932], [7.291, 10.752, 20.041], [1.148, 4.585, 18.143], [7.973, 8.666, 24.253], [8.259, 6.791, 21.716], [9.122, 5.718, 23.24], [5.639, 2.565, 22.253], [6.435, 0.925, 18.352], [2.663, 2.725, 22.605], [4.842, 6.005, 21.832], [5.271, 9.652, 18.348], [2.278, 5.631, 23.084], [2.927, 0.607, 23.846], [8.431, 9.622, 21.772], [6.334, 4.487, 22.098], [3.134, 3.863, 17.869], [3.118, 9.89, 21.643], [10.137, 7.912, 20.052], [10.205, 7.378, 23.726], [4.122, 9.545, 23.316], [8.845, 9.518, 19.579], [3.836, 9.962, 19.806], [4.579, 4.265, 24.161], [5.44, 0.626, 23.806], [7.967, 3.905, 23.145], [7.418, 4.727, 20.386], [2.238, 1.177, 20.08], [9.0, 6.104, 19.903], [4.957, 1.135, 20.052], [9.334, 2.41, 23.023], [9.782, 1.063, 16.366], [0.154, 0.96, 23.634], [5.314, 6.048, 18.727], [3.653, 2.61, 19.385], [6.776, 0.725, 22.181], [6.334, 4.231, 18.533], [3.311, 1.024, 17.874], [2.825, 7.958, 23.542], [1.636, 0.829, 22.113], [5.671, 4.676, 16.542], [1.242, 7.436, 22.335], [5.747, 9.379, 21.913], [0.261, 2.47, 21.498], [10.442, 5.686, 21.624], [0.784, 9.404, 22.449], [2.215, 4.282, 20.163], [10.138, 0.619, 19.577], [3.939, 2.359, 15.183], [3.762, 9.652, 14.926], [0.014, 9.538, 14.63], [0.407, 2.562, 15.941], [3.787, 4.183, 15.995], [9.084, 8.919, 12.186], [7.633, 7.774, 19.376], [2.264, 9.38, 18.728], [5.776, 0.603, 16.314], [3.999, 0.777, 16.09], [10.041, 4.298, 19.487], [6.066, 7.587, 16.758], [8.854, 5.85, 16.414], [10.361, 6.246, 18.01], [5.942, 7.87, 18.542], [4.941, 9.184, 13.358], [1.72, 9.031, 14.911], [4.421, 7.948, 19.855], [7.905, 10.022, 17.734], [2.006, 8.106, 13.165], [1.748, 3.988, 15.779], [7.874, 10.048, 14.421], [9.88, 4.247, 16.36], [9.084, 7.647, 16.072], [5.837, 6.35, 15.204]]}, "run_times": ["melt and quench of 2 cells with the learned potential PET-MAD, 64 runs (170 atoms): 2,131 to 8,545 s each on 4 vCPUs (AMD EPYC, Intel Xeon).", "r²SCAN relaxation, 128 runs (170 atoms): 104 to 881 s each on 16 vCPUs (AMD EPYC, Intel Xeon).", "HSE06 single point, 3 runs (170 atoms): 659 to 1,040 s each on 16 vCPUs (AMD EPYC, Intel Xeon)."]}